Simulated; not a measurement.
{"formula": "Ca2Cu4Ga3Sn", "space_group": "P-4m2", "property": "Mössbauer parameters", "of": {"nucleus": "119Sn"}, "method": {"name": "r²SCAN", "program": "dft", "known_error": "In our tests its isomer shifts missed 27 measured ones by 0.12 mm/s on average, and its splittings were typically a quarter off, and too large for tin(II)."}, "notes": ["The parameters are for atoms at rest. Velocities are for the γ ray of 23.87 keV. The splitting has the sign of eQVzz, for the excited level's tabulated quadrupole moment Q of −132 mb (Stone, IAEA, INDC(NDS)-0833, 2021).", "The isomer shift is against CaSnO₃ or SnO₂, from the density at the nucleus by a straight line that is fitted to the measured shifts of 27 sites. How well it ranks similar crystals hasn't been tested.", "Spin–orbit coupling is left out, which can move the gradients at and beside Sn. In our tests it moved some heavy elements' by next to nothing, and Bi's in Bi₂Se₃ by over half."], "structure": {"cell": {"a": 4.23, "c": 10.217}, "sites": [["Ca", "2g", 0, 0.5, 0.2382], ["Cu", "1a", 0, 0, 0], ["Cu", "1b", 0.5, 0.5, 0], ["Cu", "2g", 0, 0.5, 0.647], ["Ga", "1c", 0.5, 0.5, 0.5], ["Ga", "2g", 0, 0.5, 0.8833], ["Sn", "1d", 0, 0, 0.5]], "relaxed_in": "r²SCAN", "starting_structure": "a calculated one from the Alexandria database"}, "values": {"sites": {"Sn": {"isomer_shift_mm_per_s": 1.79, "quadrupole_splitting_mm_per_s": 1.05, "Vzz_1e21_V_per_m2": -12.7, "asymmetry": 0, "Vzz_axis": "along c"}}}, "ground_state": {"method": "r²SCAN", "program": "dft", "energy_above_hull_meV_per_atom": 53, "magnetic_order": "none"}, "notes_on_the_results": {"notes": ["By Löwdin's projections, Sn's valence shell holds 1.37 s and 3.00 p electrons, of which the p orbital along the axis of Vzz holds 1.18 electrons, and the two across it 0.91 each on average. These counts move charge from anions to cations, so they compare only between sites with like neighbours, and to about 0.03 electron. In our tests such counts followed large changes of a gradient, but not always those of about 10%. In a few test crystals an s electron was worth about +3.6 mm/s of shift, and a p electron −0.4."]}, "run_times": {"this_property": ["r²SCAN single point with electric field gradients (10 atoms, 2,250 k-points): 38 s on 16 vCPUs (AMD EPYC).", "r²SCAN single point with electric field gradients (10 atoms, 1,024 k-points): 41 s on 4 vCPUs (AMD EPYC).", "r²SCAN single point (10 atoms, 486 k-points): 58 s on 4 vCPUs (AMD EPYC).", "Together these used 17 vCPU-minutes."]}}